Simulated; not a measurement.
{"formula": "Mg3Ni4Ga", "space_group": "I4/mmm", "property": "relaxed structure and formation energy", "method": {"name": "r²SCAN", "program": "dft", "known_error": "On magnetic metals in our tests, it missed measured formation enthalpies by 0.08 eV per atom and volumes by 2% on average. Its competing phases and elements may have used any of our builds. Put on one zero, their energies agreed within 0.13 meV per atom in nine of ten, but about one magnetic run in fifty ended in another state."}, "notes": ["A learned potential took the relaxation's first steps, and DFT finished it. No distortion of lower symmetry was looked for, except any that an order of spins or orbitals brings, so the crystal may be unstable against one.", "The hull is built from a list of measured and predicted phases of these elements, in the same method. Most of those were relaxed by a learned potential and then loosely by DFT, which in a few left the potential's cell as it was.", "In our tests the cohesive energies of 22 transition metals missed by 0.4 eV per atom on average, and a compound carries its elements' errors in proportion.", "The states at the Fermi level are averaged over about 0.1 eV.", "A label such as Mg1 counts that element's sites, in the structure's order.", "The formation energy is relative to hcp Mg, ferromagnetic fcc Ni and α-Ga.", "Our list of phases has no other structure of this formula, so none was compared."], "caution": "Some of these results are doubtful; see the notes after them.", "values": {"formation_energy_eV_per_atom": -0.201, "energy_above_hull_meV_per_atom": 80, "cohesive_energy_eV_per_atom": 3.52, "band_gap_eV": 0.0, "states_at_fermi_level_per_eV_per_atom": 0.45, "unenhanced_sommerfeld_coefficient_mJ_per_K2_per_mol_of_atoms": 1.06, "density_g_per_cm3": 5.96, "volume_Å3_per_atom": 13.15, "magnetic_order": "ferromagnetic", "kind_of_order_is_decided_in_this_method": false, "net_moment_μB_per_formula_unit": 1.18, "dimensions_of_bonding": 3, "is_polar": false, "nearest_neighbours_Å": {"Mg–Ni": 2.52, "Ni–Ga": 2.52}, "neighbours": {"Mg1": "8 Ni at 2.52 Å, 4 Ga at 2.96 Å and 2 Mg at 3.02 Å", "Mg2": "8 Ni (4 at 2.62 and 4 at 2.64 Å), 5 Mg (4 at 2.96 and 1 at 3.02 Å) and 1 Ga at 2.98 Å", "Ni": "6 Mg (2 at 2.52, 2 at 2.62 and 2 at 2.64 Å), 2 Ga at 2.52 Å and 5 Ni (1 at 2.82 and 4 at 2.96 Å)", "Ga": "8 Ni at 2.52 Å and 6 Mg (4 at 2.96 and 2 at 2.98 Å)"}, "lowest_mixture_of_other_formulas": [{"formula": "Mg2Ni3Ga", "space_group": "R-3m", "share_of_atoms": 0.75, "formation_energy_eV_per_atom": -0.326, "structure_is_from": "OQMD"}, {"formula": "Mg2Ni", "space_group": "P6_222", "share_of_atoms": 0.125, "formation_energy_eV_per_atom": -0.123, "structure_is_from": "the Materials Project"}, {"formula": "MgNi2", "space_group": "P6_3/mmc", "share_of_atoms": 0.125, "formation_energy_eV_per_atom": -0.167, "structure_is_from": "the Materials Project"}], "energy_above_that_mixture_meV_per_atom": 80}, "structure": {"cell": {"a": 4.186, "c": 12.007}, "sites": [["Mg", "2a", 0, 0, 0], ["Mg", "4e", 0, 0, 0.2515], ["Ni", "8g", 0, 0.5, 0.1174], ["Ga", "2b", 0, 0, 0.5]], "relaxed_in": "r²SCAN", "before_relaxation": {"source": "a calculated one from the Alexandria database", "space_group": "I4/mmm", "cell": {"a": 4.139, "c": 12.656}, "sites": [["Mg", "2a", 0, 0, 0], ["Mg", "4e", 0, 0, 0.2503], ["Ni", "8g", 0, 0.5, 0.1176], ["Ga", "2b", 0, 0, 0.5]]}}, "notes_on_the_results": {"notes": ["The magnetic order is undecided, since the lowest states are too close to rank with confidence. DFT often gives a metal weak moments that the real one lacks, so this one's may not be real."]}, "run_times": {"relaxation_and_ground_state": ["The learned potential PET-OMat, first guess at the structure, which DFT may not use (8 atoms): 7 s on 4 vCPUs (AMD EPYC).", "r²SCAN single point, 13 runs: from 7 s (8 atoms, 288 k-points, light settings) to 31 s (8 atoms, 800 k-points, spin-polarised) on 4 vCPUs, summing to 3.8 min.", "r²SCAN single point, 5 runs (16 atoms, spin-polarised): from 5 s (144 k-points, light settings) to 13 s (400 k-points) on 16 vCPUs (AMD EPYC), summing to 36 s.", "r²SCAN relaxation, 5 runs: from 9 s (8 atoms, 400 k-points, spin-polarised, 7 steps) to 68 s (16 atoms, 243 k-points, spin-polarised, 7 steps) on 16 vCPUs, summing to 2.0 min.", "r²SCAN single point with band energies (8 atoms, 800 k-points, bands at 184 k-points, spin-polarised): 19 s on 16 vCPUs (Intel Xeon).", "Together these used 62 vCPU-minutes."]}}